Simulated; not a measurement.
{"formula": "LiTlBr4", "space_group": "I-4", "property": "orbital make-up of the electronic states", "method": {"name": "r²SCAN+rVV10, with Löwdin's projections of the states", "program": "our DFT code", "known_error": "In our tests on 61 crystals, our DFT code and VASP agreed within 0.05 eV on a centre and 1 point on a share nine times in ten, but another choice of orbitals often changes a share by 10 to 60% of itself, and typically moves a centre by 0.1 eV, or by 0.3 for an early metal's d and 0.7 for a metal's p."}, "notes": ["Our DFT code projects the states on free atoms' orbitals, made orthogonal by Löwdin's method, and our own script averages over energy, so counts and shares are approximate.", "A shell's centre is the mean energy of the middle 80% of its filled states, over all its element's atoms, and its marks are the means around their 10% and 90% points. Its count includes its share of the bonds, so a formally empty shell has one too.", "Energies are from the valence-band top, and states are counted down to −17 eV. A shell may have gaps between its marks, so its centre is a mean and needn't be a level. Weight in a distant band can pull a mark far out, and the centre too.", "The shares of the highest filled and the lowest empty state are means over any states that are degenerate with them. Those within 0.3 eV can differ, since a flatter band nearby can outweigh that state.", "The rest of the states lies in shells that aren't named, such as most elements' outer s, or in no orbital, as between the atoms. Most metals' empty p shells aren't projected on, so their neighbours' counts and shares take in part of that weight.", "These states are calculated without spin–orbit coupling, which would split Br 4p and Tl 6p.", "The remaining notes are on the crystal's structure and ground state.", "The gap of a halide in r²SCAN+rVV10 is typically 25 to 35% too narrow, by our tests.", "With spin–orbit coupling a gap in r²SCAN+rVV10 is usually too narrow, so it needn't be nearer the real one than the gap without."], "structure": {"cell": {"a": 5.722, "c": 11.48}, "sites": [["Li", "2a", 0, 0, 0], ["Tl", "2c", 0, 0.5, 0.25], ["Br", "8g", 0.2712, 0.2455, 0.1196]], "relaxed_in": "r²SCAN+rVV10", "starting_structure": "a calculated one from the Alexandria database"}, "values": {"filled_shells": {"Tl 6s": {"electrons_per_atom": 1.1, "centre_eV": -5.65, "lower_mark_eV": -11.4, "upper_mark_eV": -5.2}, "Tl 6p": {"electrons_per_atom": 1.4, "centre_eV": null, "lower_mark_eV": null, "upper_mark_eV": -1.4}, "Br 4p": {"electrons_per_atom": 5.4, "centre_eV": -1.18, "lower_mark_eV": -2.8, "upper_mark_eV": -0.3}}, "shares_within_0.3_eV_of_the_valence_band_top_percent": {"Br 4p": 98, "the rest": 1}, "shares_within_0.3_eV_of_the_conduction_band_bottom_percent": {"Br 4p": 53, "Tl 6s": 37, "the rest": 10}, "shares_of_the_highest_filled_state_percent": {"Br 4p": 99, "the rest": 1}, "shares_of_the_lowest_empty_state_percent": {"Br 4p": 49, "Tl 6s": 35, "the rest": 17}}, "ground_state": {"method": "r²SCAN+rVV10", "program": "our DFT code", "energy_above_hull_meV_per_atom": 25, "magnetic_order": "none"}, "notes_on_the_results": {"notes": ["Part of Tl 6p lies far down, among the s bands, which pull its lower mark down to −13.8 eV, and can pull its centre too, which comes out at −5.12 eV, so neither is given as a value.", "The remaining notes are on the crystal's structure and ground state.", "Another structure of this formula, one built by analogy with a form of LiGaBr₄, in space group P2_1/c, lies 6 meV per atom below the crystal."]}, "run_times": {"this_property": ["Our DFT code, r²SCAN+rVV10 single point with density of states (6 atoms, 5×5×5 k-mesh, 11×11×11 k-mesh for the density of states): 23 s on 16 vCPUs (Intel Xeon)."]}}